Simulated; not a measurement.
{"material": "amorphous Si₂Y₂O₇ on GaN", "family": "amorphous insulators on GaN and silicon carbide", "design": {"channel": "GaN", "host": "Si", "guest": "Y", "share": 0.5, "nitrogen": 0}, "what": "band alignment of amorphous Si₂Y₂O₇ on GaN(0001)", "method": "The line-up is the mean of 10 stacks in r²SCAN, and the insulator's edges are the median of 6 vibrating cells in dielectric-dependent PBE0. All were quenched with the learned potential PET-MAD. The channel's edges are HSE06's, with spin–orbit coupling. The code is our DFT code, but for the channel's lattice and spin–orbit shift and the permittivity, which are VASP's. The interfaces are abrupt, with no interlayer. A stack has a gap if r²SCAN gives it over 0.3 eV at its one k-point. The others are averaged in, and the barriers are unsound if they are the majority. The optical permittivity is from r²SCAN in VASP.", "check_against_measurements": {"summary": "Barriers for holes were compared with 18 photoemission values from three groups, mostly of simple oxides on GaN. A change of insulator within one group's values was 0.63 eV off, against 1.03 eV for predicting no change, but among the metal oxides alone it was hardly better than predicting no change. Barriers for electrons failed the same check (1.6 eV off, no better than no change), and oxynitrides, the interface's own dipole and the other properties are unchecked.", "properties": {"barrier for holes": {"bar": "missed, with an error in a change of 0.63 eV, where 0.5 was allowed and predicting no change gives 1.03", "least_change_taken_as_resolved": "0.65 eV"}}, "failed": {"barrier for electrons": "an error in a change of 1.63 eV, against a bar of 0.50 and 1.60 for predicting no change"}}, "known_limit": "Against 12 measured cases on GaN and SiC, ten of this method's conduction edges were within about 0.8 eV, as often high as low. MgO's was about 3 eV too low, and that of an oxide of Al and Ti 1.5 eV too high. So a change in the barrier for electrons between insulators was no better than predicting none.", "caveats": ["By our own rule, a cell is partly crystallised if its cations' strongest Bragg peak is over half a perfect crystal's. Glassy ones have 0.15 to 0.4 of it, and some lie between.", "The hybrid's gaps of these glasses can miss those of real films by about 2 eV either way. Silica's is 9.9 eV against a measured 8.9 (Afanas'ev and Stesmans, 2000), and MgO's barriers on GaN are 2.3 eV for holes and 0.1 for electrons, against a measured 1.2 and 2.8 (Supardan and colleagues, 2019)."], "against_photoemission": "This very pair wasn't compared. In the check's SiO₂ on GaN, the barrier for holes is within 0.1 eV of the median of 2 series of measurements (whose values span 1.2 eV). This design may miss by another amount.", "percent_of_stacks_with_a_gap": 100.0, "channel_gap_ev": 3.154, "values": {"electron_barrier_ev": 2.615, "hole_barrier_ev": 1.526, "insulator_gap_ev": 7.295, "density_g_cm3": 3.715, "optical_permittivity": 2.924}, "standard_errors_of_sampling": {"electron_barrier_ev": 0.13, "hole_barrier_ev": 0.142, "insulator_gap_ev": 0.095, "density_g_cm3": 0.032, "optical_permittivity": 0.026}, "partly_crystallised_but_counted_with_the_rest": {"stacks": "0 of 10", "cells_of_the_glass": "0 of 6"}, "definitions": "The barrier for holes is the channel's valence edge less the insulator's, and that for electrons is the insulator's conduction edge less the channel's. By our own rule, the glass's valence edge passes over one filled level for every 20 anions, which in oxides usually puts it 0.2 to 0.7 eV under the highest, and with nitrogen can put it further. Its conduction edge passes over up to as many empty levels that are spread over fewer than ten atoms.", "run_times": ["r²SCAN and HSE06 on the channel's crystal in our DFT code (4 atoms): 11 s on 16 vCPUs (Intel Xeon).", "melt, quench and vibrations of the glass with PET-MAD, 6 runs (110 atoms): 1,613 to 2,934 s each on 4 vCPUs (AMD EPYC).", "r²SCAN relaxation of the glass in our DFT code, 6 runs (110 atoms): 93 to 789 s each on 16 vCPUs (AMD EPYC, Intel Xeon).", "levels of the glass in our DFT code, once with HSE06 and twice with dielectric-dependent PBE0, 6 runs (110 atoms): 239 to 396 s each on 16 vCPUs (AMD EPYC, Intel Xeon).", "melt and quench of the insulator on the channel with PET-MAD, 10 runs (287 atoms): 650 to 1,681 s each on 16 vCPUs (AMD EPYC, Intel Xeon).", "r²SCAN relaxation of the stack in our DFT code, 10 runs (377 atoms): 355 to 463 s each on 16 vCPUs (AMD EPYC)."]}